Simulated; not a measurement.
{"step": "AlCl3* → AlCl2* + Cl*", "covered_by": "Ir*, 16 in the cell, or 15.6 a nm²", "face": "IrAl(110)", "about": "Part of a network of reactions for the thermal atomic layer deposition of IrAl on itself. The slab was cut from the crystal at rev-vdW-DF2's lattice (a = 3.006 Å), and is 6.5 Å thick, with its lowest 50% of atoms held and Al and Ir outermost. In rev-vdW-DF2 it had the lowest surface energy, by only 1 to 3%, of 8 endings of 5 low-index faces that aren't polar, each in its smallest cell, at chemical potentials midway between those of the film's equilibria with its two neighbouring solids. In rev-vdW-DF2's tests of this slab with Cl, CO and an adatom, a finer k-mesh than the energies' moved an energy of adsorption by up to 0.04 eV (2.2%), a wider cell (where the site was the same) by 0.02 eV (1.0%), and more held layers by 0.08 eV (4.1%), where the percentages are of those energies' mean size.", "method": "Plane-wave PAW DFT in our DFT code. rev-vdW-DF2 made the structures and vibrations, from starts that learned potentials proposed, and r²SCAN+rVV10, optB88-vdW and RPBE are single points on those structures. optB88-vdW is close kin to rev-vdW-DF2, so their agreement shows little. RPBE has no dispersion, so it binds large fragments too weakly, to the slab and to each other. A star marks what is adsorbed. Energies are electronic, with no zero-point energy unless they say so. PET-MAD ran with D3 dispersion. The slab is Al32Ir32, with its lowest 32 atoms held, in a cell of 1.02 nm² by 25 Å, with a dipole correction. Its k-mesh is 2×2 shifted for structures and 3×3 for energies, which are extrapolated from a Gaussian smearing of 0.2 eV. Each energy had a search for lower electronic states. rev-vdW-DF2's also tested for a magnet, and the other methods have spin only where it found one. In a bond or a structure the slab's atoms are marked (s) and the layer's (l), and z is from the slab's highest atom under the layer alone. Atoms count as bonded within 1.22 times the sum of their covalent radii plus 0.1 Å, and hollows of different stacking aren't told apart. Wavenumbers are with the slab held still, so by the reduced mass the stretch of a bond to one of its atoms is too low, by up to about half where that atom is much the lighter. The layer is held still too, so the stretch of a heavy atom's bond to one of its light atoms can be several times too low. The layer serves as the surface. Its atoms stay near their places in the lowest arrangement found in which all touch the slab, and none of the slab's moves by over about 1.8 Å. Each energy is taken against that layer alone. Whatever the equation names is added to the whole layer. Whether such a layer would form, or last at a process's temperature, isn't tested here. Each reactant and product is at its lowest found, in a cell of its own with the whole layer.", "the_layer_alone_in_rev-vdW-DF2": {"copies_by_their_bonds": {"Ir to 1 Al and 2 Ir": 4, "Ir to 2 Al and 2 Ir": 4, "Ir to 2 Al and 1 Ir": 4, "Ir to 1 Al and 1 Ir": 4}, "contacts_of_bonding_length_between_copies": {"Ir–Ir": 44}}, "search": "The learned potential PET-MAD began 18 scans and 40 guesses with the bonds half made, and refined the lowest. DFT tried 3 of its lowest paths, and a lower one may exist. Moves between sites are taken to be faster than the step.", "known_errors": ["Against 15 barriers of small molecules on Ru, Rh, Ir and NiAl, derived from measurements (three are those of functionals that match molecular beams, one of them RPBE), the mean absolute error was 0.41 eV (46% of the mean size) in rev-vdW-DF2, 0.50 (55%) in r²SCAN+rVV10, 0.35 (39%) in optB88-vdW and 0.16 (18%) in RPBE. On average rev-vdW-DF2 put the 7 from the gas 0.56 eV (77%) too low, the 5 splittings on the surface 0.29 eV (31%) too low and the 3 recombinations 0.28 eV (22%) too high. In rev-vdW-DF2, 29 differences between them of over 0.2 eV (0.87 on average) were 58% off, and 86% had the right sign. So rev-vdW-DF2 missed our pass mark (0.2 eV and 25%, with differences under 50% off and 85% right in sign). RPBE met it. Trends between faces are barely tested. No measured case had a halogen, a precursor or a large ligand, or was on Mo or a silicide.", "In all 26 whole reactions that were checked against tabulated enthalpies (of metal halides, carbonyls and RuO₄), all four methods put the way from the gaseous precursor to the film too far uphill, by a mean 1.6 to 1.9 eV a molecule (47% to 57% of the mean size). Their spread doesn't show this error, and how it's shared among the steps is unknown.", "That check is of clean faces. Among spectators only two values were checked, water's binding among O on Ru and CO's barrier to burning among O on Rh (with 0.44 of a layer, against the measured 0.5), and the mean absolute error was 0.18 eV (20% of the mean size) in rev-vdW-DF2, 0.33 (37%) in r²SCAN+rVV10, 0.18 (21%) in optB88-vdW and 0.27 (30%) in RPBE. These are too few for a pass.", "A lower arrangement may exist. A fragment that is no step's reactant has seldom had such a start.", "Of 161 random states and tops on covered faces, a search twice as long from another seed found one lower by over 0.1 eV for 29 (18%), by 1.12 eV at most, and only a higher one for 25. It found one for 1 of the 2 that had none.", "In 14 random cases with no spin in the narrower cells, VASP's r²SCAN+rVV10 gave the saddles' heights over their two ends within 0.008 eV of this program's on average (1.0% of their mean size), and 0.04 eV at worst."], "outcome": "The top is a saddle that was converged on DFT's forces, with a negative curvature along its mode. DFT relaxations from its two sides gave the structures before and after it. Those could stop at 0.05 eV/Å, so either may be a shelf and no true minimum.", "top_above_the_reactants_eV": {"covered": {"rev-vdW-DF2": 0.19, "r²SCAN+rVV10": 0.27, "optB88-vdW": 0.22, "RPBE": 0.24, "range": "0.08 eV, 35% of their mean size (0.08 eV without RPBE)"}, "clean": {"rev-vdW-DF2": 0.26, "r²SCAN+rVV10": 0.16, "optB88-vdW": 0.32, "RPBE": 0.35}}, "top_above_the_free_molecule_eV": {"covered": {"rev-vdW-DF2": -2.02, "r²SCAN+rVV10": -2.28, "optB88-vdW": -2.01, "RPBE": -0.78, "range": "1.50 eV, 85% of their mean size (0.27 eV without RPBE)", "signs": "agree"}, "clean": {"rev-vdW-DF2": -1.82, "r²SCAN+rVV10": -2.14, "optB88-vdW": -1.75, "RPBE": -0.72}}, "rise_of_the_top_from_the_clean_face_eV": {"rev-vdW-DF2": -0.2, "r²SCAN+rVV10": -0.14, "optB88-vdW": -0.26, "RPBE": -0.06, "range": "0.20 eV, 121% of their mean size (0.12 eV without RPBE)", "signs": "agree"}, "rates": {"about": "By transition-state theory, at kT/h over the highest in free energy of the top and the two sides, with no tunnelling, diffusion or count of equivalent paths. Where two fragments meet, a constant is per site, and is to be multiplied by both coverages. The adsorbate's atoms vibrate harmonically on a rigid slab, with imaginary modes and those under 50 cm⁻¹ raised to that, which understates the entropy of what is loosely bound. They leave out the layer's own vibrations and the entropy of its arrangements. The products apart have no energy here, so no rise to them is counted.", "°C": [200, 300, 400], "forward": {"rev-vdW-DF2_zero_point_change_to_the_top_eV": -0.01, "rev-vdW-DF2_prefactor_over_the_top_at_300_°C_per_s": "3.3e+12", "log10_rate_constant_per_s": {"rev-vdW-DF2": [10.6, 11.0, 11.2], "r²SCAN+rVV10": [9.8, 10.3, 10.6], "optB88-vdW": [10.3, 10.7, 11.0], "RPBE": [10.0, 10.5, 10.8], "range": [0.8, 0.7, 0.6], "range_without_RPBE": [0.8, 0.7, 0.6]}}, "from_the_gas": {"about": "Of an ideal gas that is trapped at every collision, and then either leaves or takes this step, on 15 sites a nm².", "collisions_per_site_and_s_at_10_Pa": [7000.0, 6400.0, 5900.0], "log10_chance_per_collision": {"rev-vdW-DF2": [0.0, 0.0, 0.0], "r²SCAN+rVV10": [0.0, 0.0, 0.0], "optB88-vdW": [0.0, 0.0, 0.0], "RPBE": [0.0, 0.0, 0.0], "range": [0.0, 0.0, 0.0], "range_without_RPBE": [0.0, 0.0, 0.0]}}}, "in_rev-vdW-DF2": {"apart": {"AlCl3*": "Al to 2 Ir; Cl to 1 Ir (×2)"}, "along_the_path": {"before": {"eV_against_the_top_on_the_structures_mesh": -0.11, "parting_Al1–Cl4_Å": 2.35, "bonded": "Al to 2 Ir; Cl to 1 Ir (×2)"}, "top": {"eV_against_the_top_on_the_structures_mesh": 0.0, "parting_Al1–Cl4_Å": 2.73, "bonded": "Al to 2 Ir; Cl to 1 Ir (×2)"}, "after": {"eV_against_the_top_on_the_structures_mesh": -0.29, "parting_Al1–Cl4_Å": 3.71, "bonded": "Al to 3 Ir; Cl to 1 Ir; Cl to 2 Ir"}}, "at_the_top": {"bonds_to_the_slab_Å": {"Al1–Ir(l)": [2.42, 2.65], "Cl3–Ir(l)": [2.41], "Cl4–Ir(l)": [2.34]}, "own_bonds_Å": {"Al1–Cl2": 2.12, "Al1–Cl3": 2.37, "Al1–Cl4": 2.73}, "bader_charge_e": 0.37, "bader_charges_e": {"Al1": 2.16, "Cl2": -0.77, "Cl3": -0.56, "Cl4": -0.45}, "work_function_eV": {"the_layer_alone": 5.6, "with_it": 6.04}, "wavenumbers_cm-1": "81i 42 61 69 81 122 132 212 233 280 290 529", "structure_Å": "Al1 0.00 0.00 4.23; Cl2 -0.17 -0.80 6.18; Cl3 2.20 0.84 4.50; Cl4 -2.64 0.67 4.41; Ir(l) -0.43 -1.09 2.11; Ir(l) -0.15 1.74 2.24; Ir(l) 2.48 1.77 2.29; Ir(l) -2.74 1.80 2.37"}}, "notes": ["On the clean face, the saddle's mode hardly changes the reacting Al–Cl distance, so it's mainly another motion, such as a turn, a slide or an approach to the slab."], "doubts": ["Some of these results are doubtful; see the notes after them."], "notes_on_the_results": {"doubts": ["In rev-vdW-DF2 1 of 5 starts of AlCl3* didn't stay as they were. The lowest of those became AlCl2* + Cl*, 0.03 eV below the given state, which may be short-lived."]}, "run_times": ["a search for a fragment's layers with the learned potential PET-MAD (84 atoms): 1,103 s on 16 vCPUs (AMD EPYC).", "anneals by molecular dynamics, and relaxations with a learned potential, and not DFT (80 atoms): 140 s on one shared H100.", "relaxations with a learned potential, and not DFT (80 atoms): 1 s on one shared H100.", "rev-vdW-DF2 relaxation of a slab in our DFT code, 3 runs (80 atoms): 74 to 182 s each on 16 vCPUs (AMD EPYC).", "rev-vdW-DF2 single point on a slab in our DFT code, with a search for lower electronic states, 4 runs (80 to 84 atoms): 41 to 571 s each on 16 vCPUs (AMD EPYC, Intel Xeon).", "a search for a fragment's poses with the learned potential PET-MAD (84 atoms): 516 s on 16 vCPUs (Intel Xeon).", "a search for a step's saddles with the learned potential PET-MAD (84 atoms): 406 s on 16 vCPUs (Intel Xeon).", "rev-vdW-DF2 search for a saddle and its ends in our DFT code, with the learned potential PET-MAD choosing the steps (84 atoms): 908 s on 16 vCPUs (AMD EPYC).", "r²SCAN+rVV10 single point on a slab in our DFT code, with a search for lower electronic states, 2 runs (80 to 84 atoms): 112 to 147 s each on 16 vCPUs (AMD EPYC).", "optB88-vdW single point on a slab in our DFT code, with a search for lower electronic states, 2 runs (80 to 84 atoms): 108 to 170 s each on 16 vCPUs (Intel Xeon).", "RPBE single point on a slab in our DFT code, with a search for lower electronic states, 2 runs (80 to 84 atoms): 36 to 39 s each on 16 vCPUs (AMD EPYC).", "rev-vdW-DF2 force constants of an adsorbate by finite differences in our DFT code (84 atoms): 239 s on 16 vCPUs (AMD EPYC)."]}